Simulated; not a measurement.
{"formula": "Rh5ZnB2", "space_group": "Immm", "property": "plasma frequency and Fermi velocity", "method": {"name": "r²SCAN", "program": "The DFT code and BoltzTraP2 26.3.1", "known_error": "In our tests on 28 metals, its plasma frequencies missed the measured ones by 13% in the median and were mostly too high, most of all in the magnets Fe and FeSn, at 1.7 and 2.6 times the measured."}, "notes": ["BoltzTraP2 interpolated the bands from 359 irreducible k-points. The sums over the Fermi surface are at 300 K, without spin–orbit coupling. The plasma frequency is Drude's, unscreened. All electrons are taken to have one mean free path λ, which isn't calculated. Correlations that make electrons heavier are left out."], "values": {"plasma_frequency_eV": 5.01, "rms_fermi_velocity_1e5_m_per_s": 4.17, "resistivity_times_mean_free_path_1e-16_ohm_m2": 8.69, "lowest_plasma_frequency_eV": 3.78, "highest_plasma_frequency_eV": 6.18, "resistivity_times_mean_free_path_along_best_axis_1e-16_ohm_m2": 5.68, "resistivity_times_mean_free_path_along_worst_axis_1e-16_ohm_m2": 13.6}, "structure": {"cell": {"a": 2.837, "b": 5.563, "c": 12.304}, "sites": [["Rh", "2a", 0, 0, 0], ["Rh", "8l", 0, 0.2537, 0.3474], ["Zn", "2d", 0.5, 0, 0.5], ["B", "4i", 0, 0, 0.2159]], "relaxed_in": "r²SCAN", "starting_structure": "a calculated one from the Alexandria database"}, "ground_state": {"method": "r²SCAN", "program": "dft", "energy_above_hull_meV_per_atom": 28, "magnetic_order": "none"}, "notes_on_the_results": {"notes": ["The plasma frequency is 6.18 eV along a, 4.77 along b and 3.78 along c, with a root mean square of 5.01. On their own k-mesh, these sums have 0.67 states per eV and atom at the Fermi level.", "The resistivity times λ is 5.68 × 10⁻¹⁶ Ω m² along a, 10.4 along b and 13.6 along c, with a harmonic mean of 8.69."]}, "run_times": {"this_property": ["r²SCAN single point with band energies (8 atoms, 512 k-points, bands at 141 k-points): 18 s on 4 vCPUs (AMD EPYC).", "r²SCAN single point with band energies, 2 runs (8 atoms, 512 k-points): 10 s (bands at 320 k-points) and 12 s (bands at 359 k-points) on 16 vCPUs (AMD EPYC).", "BoltzTraP2, band interpolation and Boltzmann transport, 2 runs (8 atoms, 8 bands): 5 s (141 irreducible k-points) and 6 s (359 irreducible k-points) on 4 vCPUs (Intel Xeon).", "Together these used 7.8 vCPU-minutes."]}}